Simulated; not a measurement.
{"formula": "Sr6Co5O15", "space_group": "C2", "property": "a calculation that gave no result", "of": {"calculation": "piezoelectricity"}, "method": {"name": "piezoelectricity, for the crystal as relaxed in r²SCAN+U (U = 2.3 eV on Co)", "program": "dft"}, "notes": ["Perturbation theory here doesn't take r²SCAN+U with spin. So this calculation moves atoms for the vibrations and the Born charges, and takes the electronic permittivity from HSE06, or failing that from PBEsol. It also repeats the whole in PBEsol, for comparison.", "The remaining notes are on the crystal's structure and ground state.", "In our tests on oxides, the gap in r²SCAN with a U missed measured ones by 0.5 eV on average, and was about as often too wide as too narrow.", "r²SCAN+U can choose the wrong magnetic order, or give one to a crystal that really has none.", "With a U, an order of the d orbitals can distort a crystal far more than it really does."], "caution": "The crystal's structure or ground state is in some doubt; see the notes after the results.", "structure": {"cell": {"a": 9.965, "b": 9.523, "c": 6.892, "beta": 93.07}, "sites": [["Sr", "2a", 0, 0, 0], ["Sr", "2b", 0, 0.8281, 0.5], ["Sr", "4c", 0.1531, 0.2977, 0.8125], ["Sr", "4c", 0.1815, 0.4617, 0.3575], ["Co", "2a", 0, 0.6371, 0], ["Co", "4c", 0.0984, 0.1423, 0.4008], ["Co", "4c", 0.2036, 0.6414, 0.7998], ["O", "2b", 0, 0.2971, 0.5], ["O", "4c", 0.0408, 0.5372, 0.78], ["O", "4c", 0.077, 0.064, 0.6544], ["O", "4c", 0.0819, 0.7832, 0.8515], ["O", "4c", 0.1231, 0.2301, 0.1557], ["O", "4c", 0.1891, 0.6048, 0.059], ["O", "4c", 0.193, 0.99, 0.2865], ["O", "4c", 0.2218, 0.7085, 0.5404]], "relaxed_in": "r²SCAN+U (U = 2.3 eV on Co)", "starting_structure": "a calculated one from the Materials Project"}, "ground_state": {"method": "r²SCAN+U", "program": "dft", "energy_above_hull_meV_per_atom": 0, "magnetic_order": "ferrimagnetic", "kind_of_order_is_decided_in_this_method": false}, "notes_on_the_results": {"notes": ["Under a small strain the magnetic atoms' orbitals changed their filling, so the response couldn't be followed.", "The remaining notes are on the crystal's structure and ground state.", "The crystal's relaxation began in space group R32 with 26 atoms in the primitive cell, and didn't keep that symmetry.", "The magnetic order is undecided, since the lowest states are too close to rank with confidence."]}, "run_times": {"this_calculation": ["r²SCAN+U finite-difference Γ-point phonons with their ground state, 2 runs (26 atoms, spin-polarised): 3.5 h (96 k-points) and 8.6 h (288 k-points) on 16 vCPUs (AMD EPYC).", "r²SCAN+U single point with Berry-phase polarisation, 85 runs (26 atoms, spin-polarised): from 4.1 min (5×5×5 k-mesh) to 36 min (6×6×6 k-mesh) on 16 vCPUs, summing to 16 h.", "HSE06 single point (26 atoms, 32 k-points, spin-polarised): 30 min on 16 vCPUs (AMD EPYC).", "HSE06 DFPT permittivity and Born charges with their ground state (26 atoms, 32 k-points, spin-polarised): 3.2 h on 32 vCPUs (AMD EPYC).", "Together these used 556 vCPU-hours."]}}